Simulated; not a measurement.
{"formula": "Ti3MnRu2", "space_group": "P4/mmm", "property": "magnetocrystalline anisotropy and orbital moments", "method": {"name": "r²SCAN with spin–orbit coupling, in the projected form, by second variation, summed by tetrahedra", "program": "dft", "known_error": "On 20 ferromagnetic metals in our tests, given their measured structures and orders, it had the measured easy direction for 16 and the anisotropy constant within a factor of two for 10, but another order can reverse its sign. r²SCAN has no unique form for spins that can tilt. On 60 random magnets with small cells, in the DFT code but with smearing, older PAW data and coarser k-meshes, the spin–orbit part in its multicollinear form, which we trust less, differed from the projected form's by a median of 21%, and had the other sign for 6. In the projected form, second variation came within 10% of self-consistent runs for 56 of the 58 of those that had both."}, "notes": ["The anisotropy is for 0 K, and includes the dipolar energy. We haven't tested the orbital moments against measurements.", "An element's sites are numbered as they come in the structure.", "The remaining notes are on the crystal's structure and ground state.", "r²SCAN can give a metal moments that are too large, or that the real one lacks, and can choose the wrong order."], "values": {"anisotropy_constant_MJ_per_m3": -0.24, "anisotropy_energy_meV_per_magnetic_atom": -0.13, "easy_plane_at_right_angles_to": "c", "direction_is_clear_of_the_k_point_error": true, "orbital_moments_μB": {"spins along c": {"Ti2": -0.007, "Mn": 0.011, "Ru": 0.006}, "spins along a": {"Ti2": -0.011, "Mn": 0.013, "Ru": 0.005}}}, "structure": {"cell": {"a": 3.06, "c": 9.234}, "sites": [["Ti", "1a", 0, 0, 0], ["Ti", "2g", 0, 0, 0.331], ["Mn", "1d", 0.5, 0.5, 0.5], ["Ru", "2h", 0.5, 0.5, 0.1661]], "relaxed_in": "r²SCAN", "starting_structure": "a calculated one from the Open Quantum Materials Database"}, "ground_state": {"method": "r²SCAN", "program": "dft", "energy_above_hull_meV_per_atom": 2, "magnetic_order": "antiferromagnetic"}, "notes_on_the_results": {"notes": ["In the calculated order, spins are parallel out to 9.18 Å, and opposed in all of the Mn–Mn pairs at 9.23 Å and in none at 9.68 Å. The real crystal's pattern can be another.", "Spin–orbit coupling is added to the collinear state by second variation. In r²SCAN the spin moments within atomic spheres are Ti2 ±0.58, Mn ±2.75, Ru ±0.08 μB. The magnetic atoms are taken to be those of Mn.", "The spins lie in the plane at right angles to c. Along c they cost 0.131 meV per magnetic atom more, so K = −0.242 MJ/m³, to within about 0.024 from the k-points and how they are summed.", "In meV per magnetic atom, the energy along a less that along c is made of −0.081 from spin–orbit coupling in second variation with smearing, −0.001 from removing the smearing and −0.049 from the dipolar fields between the atoms (without a sample's shape). Half the change in each element's spin–orbit energy is Ti −0.030, Mn −0.088, Ru +0.036. That splits what two elements cause together equally between them, and would add up to the first part if second order were exact.", "Orbital moments are means over a site's atoms, projected on orthogonalised (Löwdin) atomic orbitals, in second variation, and positive where parallel to the atom's spin.", "The dipolar part is summed over the spin density of the run without spin–orbit coupling. It leaves out each atom's field on itself, taking an atom to be all the points that lie nearest to it. With touching spheres as the atoms, it would be −0.047 meV per magnetic atom, in place of −0.049.", "In its projected form, r²SCAN sees the spin density only along the direction that is being tested, so a tilt of the spins away from that direction has no exchange field.", "The finest k-mesh has 1,936 points. The directions' energies are summed on it by tetrahedra, which have no smearing but converge more slowly with the k-mesh. The density, the spin and orbital moments and the elements' shares have a Gaussian smearing of 0.1 eV. The PAW data and the cutoff, of 528 eV, are the defaults of the DFT code."]}, "run_times": {"this_property": ["r²SCAN single point (12 atoms, 242 k-points, spin-polarised): 60 s on 4 vCPUs (Intel Xeon).", "NumPy and SciPy, dipolar sum over the spin density: 12 s on 4 vCPUs (Intel Xeon).", "r²SCAN single point with force-theorem magnetic anisotropy, continued from the converged state, 2 runs (12 atoms, 242 k-points, spin-polarised): 3.2 min and 10 min (1,936-point k-mesh for the non-self-consistent bands) on 4 vCPUs (Intel Xeon).", "Together these used 59 vCPU-minutes."]}}